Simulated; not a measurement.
{"formula": "ZnAs2", "space_group": "P2_1/c", "property": "elastic stiffness", "method": {"name": "r²SCAN, from the stresses under strains of about 1% with the atoms relaxed, at 0 K", "program": "dft", "known_error": "In our tests of r²SCAN on semiconductors and insulators without moments, the bulk modulus was typically 6% from the measured one (167 crystals), and the shear modulus 4%, mostly too high (57)."}, "notes": ["The constants are the independent ones, in Voigt's notation, with x along a and y in the plane of a and b.", "The first three moduli are a polycrystal's, as Hill's means of Reuss's and Voigt's bounds, and they give the sound speeds and the Debye temperature. The hydrostatic bulk modulus is a single crystal's, in the limit of zero pressure. The minimum conductivity is Cahill's estimate of what vibrations alone would carry in the same solid fully disordered, at high temperature, and isn't the crystal's.", "An elastically stable crystal can still have unstable vibrations."], "structure": {"cell": {"a": 9.272, "b": 7.691, "c": 8.016, "beta": 102.5}, "sites": [["Zn", "4e", 0.0819, 0.2492, 0.3948], ["Zn", "4e", 0.3889, 0.6004, 0.2232], ["As", "4e", 0.0669, 0.7444, 0.8923], ["As", "4e", 0.2377, 0.5127, 0.4329], ["As", "4e", 0.2433, 0.5084, 0.9365], ["As", "4e", 0.3851, 0.5758, 0.7195]], "relaxed_in": "r²SCAN", "starting_structure": "a measured one from the Crystallography Open Database"}, "values": {"bulk_modulus_GPa": 60.3, "shear_modulus_GPa": 34.7, "young_modulus_GPa": 87.4, "poisson_ratio": 0.26, "elastically_stable": true, "elastic_constants_GPa": {"C11": 101, "C12": 45.3, "C13": 39.7, "C22": 109, "C23": 21.9, "C33": 119, "C44": 24.3, "C55": 40.2, "C66": 42.2, "C15": -4.7, "C25": 5.5, "C35": 0.9, "C46": 4.2}, "density_g_per_cm3": 5.12, "hydrostatic_bulk_modulus_GPa": 60.3, "bulk_modulus_bounds_GPa": [60.3, 60.3], "shear_modulus_bounds_GPa": [33.3, 36.1], "universal_anisotropy_index": 0.43, "bulk_over_shear_modulus": 1.74, "young_moduli_along_x_y_z_GPa": [72.5, 87.2, 103], "linear_compressibilities_along_x_y_z_per_TPa": [5.01, 5.98, 5.63], "longitudinal_sound_speed_km_per_s": 4.56, "transverse_sound_speed_km_per_s": 2.6, "mean_sound_speed_km_per_s": 2.89, "debye_temperature_K": 302, "minimum_lattice_thermal_conductivity_W_per_m_K": 0.67}, "measured": ["Measured: Debye temperature 234 K (monoclinic).", "Measured: bulk modulus 56 GPa.", "Measured: density 5.08 g/cm³."], "ground_state": {"method": "r²SCAN", "program": "dft", "energy_above_hull_meV_per_atom": 0, "magnetic_order": "none"}, "notes_on_the_results": {"notes": ["The remaining notes are on the crystal's structure and ground state.", "At its size, the gap in r²SCAN is typically 20 to 40% too narrow, by our tests, and can be under half the real one."]}, "run_times": {"this_property": ["r²SCAN relaxation in a fixed cell for the elastic constants, 9 runs (24 atoms, 96 k-points): from 46 s (3 steps) to 6.0 min (5 steps) on 16 vCPUs, summing to 32 min."]}}